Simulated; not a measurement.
{"formula": "TaFeAl", "space_group": "Amm2", "property": "magnetic ground state among collinear orders", "method": {"name": "r²SCAN", "program": "dft", "known_error": "On metals of V to Ni other than oxides and halides in our tests, it told rightly whether a magnet has a net moment or is an antiferromagnet in 82 of 96, made strong magnets' net moments 14% too large on average, and gave moments to 13 of 22 that have no magnetic order. Its competing phases and elements may have used any of our builds. Put on one zero, their energies agreed within 0.13 meV per atom in nine of ten, but about one magnetic run in fifty ended in another state."}, "notes": ["The moments are spins alone, and a site's is that within a sphere whose radius is about 0.4 of its atom's shortest bond.", "A label such as Ta1 counts that element's sites, in the structure's order.", "The values with spin–orbit coupling rest on a further run, with no atom moved and the spins started along c. All the others leave it out.", "The polarisation is averaged over about 0.1 eV.", "Moments that are too large can reverse the polarisation's sign, as they do in iron.", "r²SCAN puts the magnetic metals Cr, Fe and Co too low in energy beside many of their compounds, so one that has been made can seem unstable, most of all where that element is among its competing phases.", "In our tests r²SCAN made most magnetic metals' net moments too large, a few by over half. A weak moment can be several times too large, and even a large one may not be real."], "caution": "Some of these results are doubtful; see the notes after them.", "values": {"magnetic_order": "ferrimagnetic", "kind_of_order_is_decided_in_this_method": true, "net_moment_μB_per_formula_unit": 0.96, "magnetisation_T": 0.26, "site_moments_μB": {"Ta1": -0.16, "Fe1": 2.3, "Fe2": -2.21, "Fe3": 2.23}, "spin_polarisation_at_fermi_level_percent": 17, "with_spin_orbit": {"sizes_of_spin_moments_μB": {"Ta": {"from": 0.0, "to": 0.17}, "Fe": 2.23}, "net_spin_moment_μB_per_formula_unit": 0.95}, "without_it_on_the_same_k_points": {"sizes_of_spin_moments_μB": {"Ta": {"from": 0.0, "to": 0.17}, "Fe": 2.24}, "net_spin_moment_μB_per_formula_unit": 0.96}, "list_of_orders": [{"order": "the ground state's order (spins opposed in none of the Fe1–Fe3 pairs at 2.37 Å, none at 2.55 Å and all of the Fe2–Fe3 pairs at 4.31 Å)", "energy_meV_per_magnetic_atom": -30}, {"order": "spins opposed in none of the Fe1–Fe3 pairs at 2.37 Å, none at 2.55 Å and half of the Fe2–Fe3 pairs at 4.31 Å", "energy_meV_per_magnetic_atom": -10.1}, {"order": "parallel spins", "energy_meV_per_magnetic_atom": 0}, {"order": "spins opposed in all of the Fe1–Fe3 pairs at 2.37 Å, none at 2.55 Å and none of the Fe2–Fe3 pairs at 4.31 Å", "energy_meV_per_magnetic_atom": 92}]}, "structure": {"cell": {"a": 8.12, "b": 4.953, "c": 8.517}, "sites": [["Ta", "4c", 0.1838, 0, 0], ["Ta", "4c", 0.3085, 0, 0.3315], ["Fe", "2a", 0, 0, 0.4958], ["Fe", "2b", 0.5, 0, 0.8311], ["Fe", "4d", 0, 0.2395, 0.2551], ["Al", "4c", 0.2419, 0, 0.672], ["Al", "4e", 0.5, 0.2438, 0.0767]], "relaxed_in": "r²SCAN", "starting_structure": "a calculated one from the Materials Project"}, "ground_state": {"method": "r²SCAN", "program": "dft", "energy_above_hull_meV_per_atom": 9}, "notes_on_the_results": {"notes": ["By their coarse meshes of k-points, the list's energies can be several meV off.", "Spins are parallel out to 4.28 Å, and opposed in all of the Fe2–Fe3 pairs at 4.31 Å and in none of the Fe1–Fe1 pairs at 4.93 Å.", "This is the lowest state found from 21 collinear starts. The list's distances and energies, per Fe, are from rougher runs with fewer k-points, on the structure relaxed from parallel spins. With the two compared states relaxed and with the full k-points, this state lies 32 meV per Fe below parallel spins. The list leaves out further states, from +70 up."]}}